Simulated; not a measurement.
{"formula": "Ge4Se3S", "space_group": "Pmn2_1", "property": "surface energy and band edges", "of": {"face": "(1 1 0)", "termination": "Se, with Ge at 0.09 Å beneath it as cut"}, "method": {"name": "r²SCAN on a slab, with HSE06 for the band edges that are marked so", "program": "dft", "known_error": "In our tests on ten faces, ionisation energies were on average 0.4 eV off in HSE06 and 0.8 in r²SCAN, and up to 1.1 and 1.7 too low (MgO), and seven faces' affinities 0.3 and 0.4 eV off on average, and up to 0.9 and 1.2; the surface energy is untested."}, "notes": ["The cut breaks 8.3 Ge–Se (2.61 to 2.85 Å) bonds per nm², besides 5.5 Ge–Se (3.15 to 3.20 Å) contacts, for the two new faces together.", "The slab is bare and stoichiometric. A learned potential (PET-OMat) chose its cut and starting positions, from which r²SCAN relaxed it, with its middle held. A reconstruction may have been missed."], "caution": "Some of these results are doubtful; see the notes after them.", "values": {"surface_energy_J_per_m2": 0.14, "ionisation_energy_eV": 4.79, "electron_affinity_eV": 3.82, "ionisation_energy_hse06_eV": 4.9, "electron_affinity_hse06_eV": 3.74, "gap_at_face_eV": 0.97, "tensile_surface_stress_averaged_over_directions_N_per_m": 0.4, "outer_atoms_move_out_from_slab_middle_A": {"Se": -0.01}}, "structure": {"cell": {"a": 11.241, "b": 5.733, "c": 5.728}, "sites": [["Ge", "2a", 0, 0.2075, 0], ["Ge", "2a", 0, 0.7789, 0.5245], ["Ge", "4b", 0.2488, 0.7232, 0.0049], ["Se", "2a", 0, 0.2253, 0.4562], ["Se", "4b", 0.2499, 0.2704, 0.9542], ["S", "2a", 0, 0.7882, 0.9498]], "relaxed_in": "r²SCAN", "starting_structure": "a calculated one from the Alexandria database", "slab": {"atoms": 48, "thickness_A": 15.3, "surface_cell": {"a": 5.73, "b": 12.62, "gamma": 90.0}}}, "ground_state": {"method": "r²SCAN", "program": "dft", "energy_above_hull_meV_per_atom": 94, "magnetic_order": "none"}, "notes_on_the_results": {"notes": ["The face is weakly bound and r²SCAN lacks long-range dispersion forces, so its surface energy may be too low.", "The surface stress isn't converged with thickness: a thinner slab gives 0.1 N/m.", "The final run, on a finer mesh than the relaxation's, leaves forces of up to 0.14 eV/Å, so the moves are rough.", "Another cut of this face gives 0.13 J/m².", "The remaining notes are on the crystal's structure and ground state.", "At its size, the gap in r²SCAN is typically 20 to 40% too narrow, by our tests, and can be under half the real one."]}, "run_times": {"this_property": ["The learned potential PET-OMat, first guess at the structure, which DFT may not use (16 atoms): 7 s on 4 vCPUs (AMD EPYC).", "The learned potential PET-OMat, screening and relaxations of candidate slabs, 3 runs (at most 128 atoms): from 48 s (1 face) to 5.5 min (12 faces) on 16 vCPUs, summing to 7.1 min.", "r²SCAN single point, 14 runs: from 15 s (16 atoms, 16 k-points, cell with vacuum) to 2.3 min (32 atoms, 16 k-points, cell with vacuum) on 4 vCPUs, summing to 8.6 min.", "r²SCAN single point, 5 runs (8 k-points, cell with vacuum): from 11 s (32 atoms) to 26 s (48 atoms) on 16 vCPUs (AMD EPYC), summing to 98 s.", "r²SCAN relaxation in a fixed cell, 2 runs (9 k-points, cell with vacuum): 48 s (16 atoms, 5 steps) and 90 s (32 atoms, 6 steps) on 4 vCPUs (Intel Xeon).", "r²SCAN relaxation in a fixed cell, 8 runs (6 k-points, cell with vacuum): from 16 s (32 atoms, 7 steps) to 53 s (48 atoms, 7 steps) on 16 vCPUs, summing to 4.3 min.", "r²SCAN single point with band energies, 3 runs: from 8 s (16 atoms, 18 k-points, bands at 1 k-point) to 2.5 min (32 atoms, 16 k-points, bands at 38 k-points, cell with vacuum) on 4 vCPUs (AMD EPYC), summing to 3.0 min.", "r²SCAN single point with band energies, 4 runs (48 atoms, 8 k-points, bands at 18 k-points, cell with vacuum): 52 s to 2.0 min each on 16 vCPUs, summing to 5.8 min.", "HSE06 single point with band energies (16 atoms, 75 k-points, bands at 5 k-points): 55 s on 16 vCPUs (AMD EPYC).", "HSE06 single point, 5 runs (cell with vacuum): from 25 s (16 atoms, 9 k-points) to 1.7 min (32 atoms, 3 k-points) on 16 vCPUs (AMD EPYC), summing to 4.9 min.", "Together these used 7.5 vCPU-hours.", "These runs were for 5 cuts of its faces together."]}}